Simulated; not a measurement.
{"formula": "Sr3In2Sn2", "space_group": "Immm", "property": "relaxed structure and formation energy", "method": {"name": "r²SCAN", "program": "dft", "known_error": "On alloys and other crystals with few anions or none in our tests, it missed measured formation enthalpies by 0.05 eV per atom and volumes by 1.5% on average. Its competing phases and elements may have used any of our builds. Put on one zero, their energies agreed within 0.13 meV per atom in nine of ten, but about one magnetic run in fifty ended in another state."}, "notes": ["A learned potential took the relaxation's first steps, and DFT finished it. No distortion of lower symmetry was looked for, except any that an order of spins or orbitals brings, so the crystal may be unstable against one.", "The values with spin–orbit coupling rest on a further run, with no atom moved. All the others leave it out.", "The hull is built from a list of measured and predicted phases of these elements, in the same method. Most of those were relaxed by a learned potential and then loosely by DFT, which in a few left the potential's cell as it was.", "The states at the Fermi level are averaged over about 0.1 eV.", "A label such as Sr1 counts that element's sites, in the structure's order.", "The formation energy is relative to fcc Sr (ferromagnetic in r²SCAN, unlike the real metal; the moments lower that metal by about 8 meV per Sr atom), tetragonal In and grey Sn.", "Our list of phases has no other structure of this formula, so none was compared.", "r²SCAN puts grey tin, the reference for Sn, about 0.1 eV per atom too far below white tin, the metal (against the real difference in Mehl et al., arXiv:2010.07168). So a metal's formation energy can be about 0.1 eV too high for each Sn atom, as our fit to measured intermetallics also finds, with a wide scatter. That changes its energy above the hull only where elemental Sn is a competing phase."], "values": {"formation_energy_eV_per_atom": -0.691, "energy_above_hull_meV_per_atom": 30, "cohesive_energy_eV_per_atom": 3.08, "band_gap_eV": 0.0, "states_at_fermi_level_per_eV_per_atom": 0.27, "unenhanced_sommerfeld_coefficient_mJ_per_K2_per_mol_of_atoms": 0.64, "density_g_per_cm3": 5.07, "volume_Å3_per_atom": 34.16, "magnetic_order": "none", "formation_energy_with_spin_orbit_eV_per_atom": -0.695, "band_gap_with_spin_orbit_eV": 0.0, "states_at_fermi_level_with_spin_orbit_per_eV_per_atom": 0.27, "dimensions_of_bonding": 3, "is_polar": false, "nearest_neighbours_Å": {"In–In": 2.75, "In–Sn": 2.86, "Sr–Sn": 3.48, "Sr–In": 3.49}, "neighbours": {"Sr1": "8 In at 3.67 Å and 4 Sn at 3.95 Å", "Sr2": "5 Sn (1 at 3.48 and 4 at 3.49 Å), 2 In at 3.49 Å and 6 Sr (4 at 4.37 and 2 at 4.45 Å)", "In": "1 In at 2.75 Å, 2 Sn at 2.86 Å and 6 Sr (2 at 3.49 and 4 at 3.67 Å)", "Sn": "2 In at 2.86 Å (108° apart) and 7 Sr (1 at 3.48, 4 at 3.49 and 2 at 3.95 Å)"}, "lowest_mixture_of_other_formulas": [{"formula": "SrSn", "space_group": "Cmcm", "share_of_atoms": 0.571, "formation_energy_eV_per_atom": -0.795, "structure_is_from": "the Materials Project"}, {"formula": "SrIn2", "space_group": "P6_3/mmc", "share_of_atoms": 0.429, "formation_energy_eV_per_atom": -0.621, "structure_is_from": "the Materials Project"}], "energy_above_that_mixture_meV_per_atom": 30}, "structure": {"cell": {"a": 4.618, "b": 5.011, "c": 20.668}, "sites": [["Sr", "2a", 0, 0, 0], ["Sr", "4j", 0.5, 0, 0.1838], ["In", "4i", 0, 0, 0.4335], ["Sn", "4j", 0.5, 0, 0.3521]], "relaxed_in": "r²SCAN", "before_relaxation": {"source": "a calculated one from the Alexandria database", "space_group": "Immm", "cell": {"a": 4.641, "b": 4.994, "c": 20.848}, "sites": [["Sr", "2a", 0, 0, 0], ["Sr", "4j", 0.5, 0, 0.1843], ["In", "4i", 0, 0, 0.4332], ["Sn", "4j", 0.5, 0, 0.351]]}}, "notes_on_the_results": {"notes": ["The relaxed crystal is itself among the listed phases, one built by analogy with a form of Sr₃Al₂Sn₂.", "No moments survive from a start with parallel spins.", "Its electrons could fill whole bands, but these overlap the next by at least 1.61 eV."]}, "run_times": {"relaxation_and_ground_state": ["The learned potential PET-MAD, first guess at the structure, which DFT may not use (7 atoms): 9 s on 4 vCPUs (AMD EPYC).", "r²SCAN single point, 4 runs (7 atoms): from 10 s (48 k-points, spin-polarised) to 23 s (384 k-points) on 4 vCPUs (AMD EPYC), summing to 56 s.", "r²SCAN relaxation (7 atoms, 160 k-points, 5 steps): 11 s on 16 vCPUs (AMD EPYC).", "r²SCAN single point with band energies (7 atoms, 200 k-points, bands at 220 k-points): 11 s on 16 vCPUs (AMD EPYC).", "r²SCAN single point with density of states (7 atoms, 144 k-points, 1,152-point k-mesh for the density of states): 10 s on 16 vCPUs (AMD EPYC).", "r²SCAN+SOC single point with density of states (7 atoms, 144 k-points, 1,152-point k-mesh for the density of states): 29 s on 16 vCPUs (AMD EPYC).", "Together these used 21 vCPU-minutes."]}}